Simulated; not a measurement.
{"formula": "FeSb3(PO4)4", "space_group": "Pm", "property": "band gap", "method": {"name": "HSE06, without phonons or spin–orbit coupling, but for the values that name the coupling", "program": "dft", "known_error": "In our tests on 44 magnetic insulators of 3d metals, HSE06 missed the measured gap, mostly an edge of absorption, by 0.7 eV on average, and was usually too wide."}, "notes": ["Whether the gap is direct is judged in the zone of the magnetic cell, which is twice as large as the crystal's primitive cell and folds its bands.", "That is with the moments along c, and is only an estimate, since a magnet's band edges may be other states in the two methods.", "The remaining notes are on the crystal's structure and ground state.", "r²SCAN+U can choose the wrong magnetic order, or give one to a crystal that really has none."], "caution": "The crystal's structure or ground state is in some doubt; see the notes after the results.", "structure": {"cell": {"a": 4.98, "b": 6.547, "c": 9.931, "beta": 96.98}, "sites": [["Fe", "1a", 0.2175, 0, -0.016], ["Sb", "1a", 0.2869, 0, 0.4296], ["Sb", "1b", 0.7923, 0.5, 0.0955], ["Sb", "1b", 0.8832, 0.5, 0.5804], ["P", "1a", 0.8098, 0, 0.1634], ["P", "1a", 0.8918, 0, 0.6725], ["P", "1b", 0.2288, 0.5, 0.885], ["P", "1b", 0.2853, 0.5, 0.3599], ["O", "1a", 0.1636, 0, 0.6091], ["O", "1a", 0.5024, 0, 0.1404], ["O", "1a", 0.9006, 0, 0.3168], ["O", "1a", 0.9753, 0, 0.8258], ["O", "1b", 0.2202, 0.5, 0.7293], ["O", "1b", 0.1708, 0.5, 0.2103], ["O", "1b", 0.5893, 0.5, 0.3687], ["O", "1b", 0.9269, 0.5, 0.9149], ["O", "2c", 0.3673, 0.3041, 0.9456], ["O", "2c", 0.1703, 0.3198, 0.4392], ["O", "2c", 0.7274, 0.1895, 0.626], ["O", "2c", 0.9382, 0.1785, 0.0911]], "relaxed_in": "r²SCAN+U (U = 2.5 eV on Fe)", "starting_structure": "a calculated one from the Materials Project"}, "values": {"band_gap_eV": 1.9, "gap_type": "direct", "least_direct_gap_eV": 1.9, "band_gap_with_spin_orbit_eV": 1.88, "sizes_of_the_largest_moments_within_atomic_spheres_μB": {"Fe": 3.95, "O": 0.12}}, "ground_state": {"method": "r²SCAN+U", "program": "dft", "energy_above_hull_meV_per_atom": 73, "band_gap_eV": 1.05, "band_gap_with_spin_orbit_eV": 1.04, "magnetic_order": "antiferromagnetic"}, "notes_on_the_results": {"notes": ["The gap with spin–orbit coupling is HSE06's, less the 0.02 eV that the coupling takes from the gap in r²SCAN+U on this structure.", "The remaining notes are on the crystal's structure and ground state.", "The crystal's relaxation moved far from the starting structure."]}, "run_times": {"this_property": ["HSE06 single point with band energies (48 atoms, 18 k-points, bands at 4 k-points, spin-polarised): 2.2 min on 32 vCPUs (Intel Xeon)."]}}